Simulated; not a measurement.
{"formula": "MgO", "space_group": "Fm-3m", "property": "point defect", "of": {"defect": "Zn on Mg's site"}, "method": {"name": "r²SCAN supercell at one k-point, searched from several starting structures in PBEsol, corrected for its size, and set against HSE06's band edges, with the energies of the states that are stable or nearly so from a larger supercell of 160 atoms", "program": "VASP 6.6.1, with our DFT code for the band edges and the permittivity, and pydefect 0.10.1 for the correction", "known_error": "This sort of defect wasn't checked systematically, but donors' levels deeper than 0.1 eV were 0.4 eV from measured ones on average, and anion vacancies' 0.6 eV, and localised holes were up to 0.8 eV too deep; formation energies were 0.5 eV off for Schottky and Frenkel pairs, nearly all in halides, and a like calculation of neutral oxygen vacancies was 0.8 eV off; those tests had no larger supercell."}, "notes": ["The remaining notes are on the crystal's structure and ground state.", "The gap in r²SCAN is typically 20 to 30% too narrow, by our tests."], "caution": "Some of these results are doubtful; see the notes after them.", "values": {"host_band_gap_eV": 6.54, "stable_charges": [1, 0], "transition_levels": [{"charges": "+1/0", "above_valence_band_eV": 0.94, "below_conduction_band_eV": 5.61, "kind": "hole localised at the defect"}], "formation_energy_with_fermi_level_at_valence_band_top_eV": {"+1": -0.66, "0": 0.27, "-1": 7.38}, "formation_energy_with_fermi_level_in_mid_gap_eV": 0.27, "growth_for_these_energies": {"favours_the_defect": "most", "chemical_potentials_from_elements_at_0_K_eV": {"Zn": 0.0, "Mg": -2.67}, "in_equilibrium_with": ["solid ZnO from the Materials Project"]}, "unpaired_electrons": {"+1": 1, "0": 0}}, "structure": {"cell": {"a": 4.204}, "sites": [["Mg", "4a", 0, 0, 0], ["O", "4b", 0.5, 0.5, 0.5]], "relaxed_in": "r²SCAN", "starting_structure": "a measured one from the Crystallography Open Database"}, "ground_state": {"method": "r²SCAN", "program": "our DFT code", "energy_above_hull_meV_per_atom": 0, "magnetic_order": "none"}, "notes_on_the_results": {"notes": ["Charges from +2 to −2 were calculated, in a supercell of 78 atoms whose images lie 9.9 Å apart. There, at one mean-value k-point, away from Γ, VASP relaxed 13 defect structures with PBEsol, and then, with r²SCAN, the best at each charge that the defect held. A relaxation stops, often at its first step in the second functional, once it is predicted to gain under 4 meV more in the first or 8 meV in the second, and that gain is counted. One that runs out of steps may have up to 50 meV left. The size correction (after Kumagai and Oba) uses a static permittivity of 9.8.", "Aligned by the mean electrostatic potential, HSE06's valence-band top lies 0.84 eV below r²SCAN's, and its conduction-band bottom 0.04 eV above r²SCAN's, whose gap is 5.66 eV with the supercell's settings. Unless it is said below, a deep level stays put while those edges move, so its depth changes by that edge's shift.", "With r²SCAN, VASP also relaxed the states that are stable or nearly so in a larger supercell, of 160 atoms whose images lie 12.6 Å apart, and corrected them likewise. That changed their energies by +0.01 eV at +1 with the hole trapped and 0.00 eV at 0. The results include those changes, while the structures, the relaxation that follows a capture and any other state's energy are the first cell's. Counting from the valence-band top, the first cell alone gave (+1/0) at 0.94 eV.", "At the level (+1/0) the hole is localised on and around one Zn (one with 6 O neighbours). Its energy is taken from the orbital that it empties, in the distorted cell with that orbital filled, since r²SCAN would spread it out, and moves with the valence-band top from r²SCAN to HSE06.", "At a charge of 0, it has 6 O at 2.13 Å, where Mg had 6 O at 2.10 Å. At a charge of +1 the defect has the localised hole. 35% of its orbital is on one Zn, with 56% in all on four O nearby. The Zn's 6 bonds to O, of 2.13 Å, change by between −0.11 and +0.01 Å.", "The following capture's numbers are only for information, and aren't settled, since the carrier is loosely trapped, and in GaN such a one's emission came out 0.8 eV too low. At a charge of +1 the defect can capture an electron from the conduction-band bottom, which frees 5.61 eV. The atoms then move, by 1.1 amu^½ Å in mass-weighted distance, and give 1.07 eV to phonons, so the emission peaks at 4.54 eV. Of that relaxation, 0.50 eV is the correction for the cell's size, mostly for the ions' polarisation beyond it. The motion and its forces are only those within the cell. By the forces that set off that motion, the phonons' mean energy is 73 meV, and so the Huang–Rhys factor is 15. That makes the band 0.66 eV wide at half its height in the cold, and 0.70 eV at 300 K. The two states' parabolas cross 4.8 eV up, which is the classical barrier to capture without light. Any error in HSE06's gap passes into these energies.", "By this method a hole also traps itself in the perfect crystal, by 0.33 eV, so no more than the rest of its depth binds it to the defect.", "With the Fermi level at the valence-band top, the formation energy is 2.04 eV at a charge of +2 and 14.57 eV at −2. By these runs those charges are never stable, and in a larger cell the defect may not keep them.", "O₂ is taken as no richer than at 1000 K and 1 bar, and all else is at 0 K. With the Fermi level less than 0.66 eV above the valence-band top its energy is below zero, so it would form until it had pushed the Fermi level back.", "At a charge of −1, where it isn't stable, the last carriers may be the band's own, which only so small a cell holds near the defect. In GaN, two holes that spread as far over their neighbours as this one still came out about 0.2 eV too deep in the larger supercell. An electron that might trap itself beside it wasn't sought. Only the nearest neighbours are listed, so longer bonds may be left out. HSE06 often makes so wide a gap too narrow, by a few tenths of an eV or, in the widest, by over 2 eV, so levels may lie further from one edge or both than is given, and one just inside the true gap may be missed. The edges' error also passes into the formation energies of charged states, and of those with a shallow or localised carrier.", "The remaining notes are on the crystal's structure and ground state.", "Learned potentials relaxed some other structures of this formula and put them higher, and DFT didn't calculate them, so one may still be lower."]}, "run_times": {"this_property": ["Our DFT code, r²SCAN single point (2 atoms, 8×8×8 k-mesh): 4 s on 4 vCPUs (Intel Xeon).", "Our DFT code, HSE06 single point (2 atoms, 7×7×7 k-mesh): 2 s on 16 vCPUs (Intel Xeon).", "Our DFT code, r²SCAN single point with band energies (2 atoms, 10×10×10 k-mesh, bands at 4 k-points): 6 s on 4 vCPUs (Intel Xeon).", "Our DFT code, r²SCAN DFPT Γ-point phonons, permittivity and Born charges with their ground state (2 atoms, 8×8×8 k-mesh, 8×8×8 k-mesh for the density and further k-points of its own for the field's response): 7 s on 4 vCPUs (Intel Xeon).", "pydefect, finite-size charge corrections, 21 runs: 2 to 3 s each on 4 vCPUs, summing to 45 s.", "Its runs, timed or not, include those on the perfect crystal, and any on an element, but not those behind its hull of competing phases."]}}